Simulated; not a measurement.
{"formula": "MgAlCrO4", "space_group": "Imma", "property": "refractive index and optical absorption", "method": {"name": "r²SCAN+U by independent particles, moved to HSE06's gap, without excitons, local fields, phonons or spin–orbit coupling", "program": "dft", "known_error": "We have no test on magnets, and in our tests on 54 other crystals with direct gaps over 1.2 eV, it missed the refractive index measured below the gap by 3% on average."}, "notes": ["In a magnet one shift for all transitions is crude, and those within an ion's own shell, which colour many such crystals, are missing.", "The onsets share the error of HSE06's gap. In our tests on 44 magnetic insulators of 3d metals, HSE06 missed the measured gap, mostly an edge of absorption, by 0.7 eV on average, and was usually too wide.", "The remaining notes are on the crystal's structure and ground state.", "In our tests on oxides, the gap in r²SCAN with a U missed measured ones by 0.5 eV on average, and was about as often too wide as too narrow.", "r²SCAN+U can choose the wrong magnetic order, or give one to a crystal that really has none."], "values": {"refractive_index_at_long_wavelengths": 1.83, "electronic_permittivity": 3.34, "refractive_index_at_589_nm": 1.85, "refractive_index_at_589_nm_by_polarisation": {"along a": 1.82, "along b": 1.88, "along c": 1.85}, "birefringence_at_long_wavelengths": 0.055, "birefringence_at_589_nm": 0.061, "abbe_number": 47, "onset_of_direct_absorption_at_1_per_μm_eV": 5.6, "onset_above_band_gap_eV": 0.41, "onset_of_direct_absorption_at_10_per_μm_eV": 5.79, "direct_absorption_at_589_nm_per_μm": 0, "efficiency_of_an_ideal_solar_cell_0.5_μm_thick_by_direct_absorption_percent": 0.0}, "structure": {"cell": {"a": 5.765, "b": 5.825, "c": 8.265}, "sites": [["Mg", "4e", 0, 0.25, 0.6254], ["Al", "4c", 0.25, 0.25, 0.25], ["Cr", "4a", 0, 0, 0], ["O", "8h", 0, 0.0296, 0.2412], ["O", "8i", 0.2331, 0.25, 0.0198]], "relaxed_in": "r²SCAN+U (U = 1 eV on Cr)", "starting_structure": "a calculated one, made by putting other elements into a structure from the Materials Project or the Crystallography Open Database and relaxing it with the learned potential PET-OMat"}, "ground_state": {"method": "r²SCAN+U", "program": "dft", "energy_above_hull_meV_per_atom": 2, "magnetic_order": "antiferromagnetic"}, "notes_on_the_results": {"notes": ["Every transition is moved up by 1.54 eV, which makes the least direct gap 5.25 eV, as in HSE06. The band gap in HSE06 is 5.19 eV, and without phonons nothing is absorbed between the two.", "The transition across r²SCAN+U's least direct gap is forbidden or nearly so: its Kane energy 2|p|²/m is under 0.01 eV. The first transition at that point whose mean Kane energy is 1 eV or more lies 1.78 eV higher.", "Direct absorption that is under 1 per μm, but can still matter in a thick piece, begins at the least direct gap of 5.25 eV.", "Some polarisation reaches 1 per μm at 5.58 eV, and at 5.67 eV all of them do, a spread of 0.10 eV. By axis, it is first reached at 5.58 eV along a, 5.63 eV along b and 5.67 eV along c.", "Up to 12 eV, the mean ε₂, smoothed, has peaks of 0.50 at 5.8 eV, 4.9 at 7.7 eV and 4.8 at 8.7 eV."]}, "run_times": {"this_property": ["HSE06 single point with band energies (28 atoms, 24 k-points, bands at 4 k-points, spin-polarised): 44 s on 16 vCPUs (AMD EPYC).", "r²SCAN+U single point with independent-particle optics, 2 runs (28 atoms, 150 k-points, spin-polarised): 37 s (1 k-point for the optics, 63 empty bands) and 11 min (88 empty bands) on 16 vCPUs (AMD EPYC).", "Together these used 3.2 vCPU-hours."]}}